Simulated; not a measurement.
{"formula": "AgZnNi2F8", "space_group": "C2/m", "property": "altermagnetism and spin splitting", "method": {"name": "r²SCAN+U (U = 2.4 eV on Ni)", "program": "dft", "known_error": "Its classing of a given order agreed with a second analysis for all 137 antiferromagnets in our tests, so it is as sure as the calculated order and structure."}, "notes": ["These values belong to the calculated collinear order, which may well not be the real one, and another order would have others.", "In the calculated order, spins are opposed in all of the Ni–Ni pairs at 3.10 Å and in none at 3.31 Å. The real crystal's pattern can be another.", "The remaining notes are on the crystal's structure and ground state.", "r²SCAN+U can choose the wrong magnetic order, or give one to a crystal that really has none."], "caution": "The crystal's structure or ground state is in some doubt; see the notes after the results.", "structure": {"cell": {"a": 6.753, "b": 6.711, "c": 6.414, "beta": 92.6}, "sites": [["Ag", "2a", 0, 0, 0], ["Zn", "2c", 0, 0, 0.5], ["Ni", "4i", 0.498, 0, 0.2582], ["F", "4g", 0, 0.3171, 0], ["F", "4h", 0, 0.3054, 0.5], ["F", "4i", 0.2022, 0, 0.2612], ["F", "4i", 0.2131, 0, 0.7174]], "relaxed_in": "r²SCAN+U (U = 2.4 eV on Ni)", "starting_structure": "a calculated one from the Alexandria database"}, "values": {"is_altermagnet": false, "largest_spin_moment_within_a_sphere_μB": 1.72}, "ground_state": {"method": "r²SCAN+U", "program": "dft", "energy_above_hull_meV_per_atom": 36, "magnetic_order": "antiferromagnetic", "kind_of_order_is_decided_in_this_method": false}, "notes_on_the_results": {"notes": ["It isn't an altermagnet, since a translation takes one spin's atoms to the other's, which makes the two spins' bands the same at every k-point. None of the orders that were searched is one.", "The remaining notes are on the crystal's structure and ground state.", "The magnetic order is undecided, since the lowest states are too close to rank with confidence.", "The gap depends on the order: in r²SCAN+U and on the same k-points, another state, with a net moment of 3.0 μB per formula unit, has a gap that is 0.07 eV narrower.", "The crystal has moments on Ag, which has no U, and in our tests on such compounds the gap in r²SCAN+U was typically a third of HSE06's."]}}